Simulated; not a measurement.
{"formula": "BaW2TeO9", "space_group": "P2_1", "property": "Seebeck coefficient against doping and temperature", "of": {"carriers": "electrons"}, "method": {"name": "Boltzmann equation at a constant relaxation time, on r²SCAN's bands with spin–orbit coupling", "program": "The DFT code and BoltzTraP2 26.3.1", "known_error": "In our only tests with gaps over 1 eV in r²SCAN, on three oxides and TiCoSb, whose gaps reach 2.2 eV, it fell short of all 14 measured coefficients, typically by a third. Our checks add no k-points between the lines that a note describes, so a value can occasionally be off by several times what they show, above all where many bands cross near an edge, as in a supercell."}, "notes": ["Each mass is that of one parabolic band with as many electrons and the same conductivity or Seebeck coefficient.", "The values without an axis are for grains of all orientations side by side. In so low a symmetry the axes are the conductivity's principal ones, which are found anew at each doping and temperature.", "While one sign of carrier conducts, the coefficient depends on how the relaxation time changes with energy, and not on its length. The second set of values has scattering in proportion to the density of states, which in doped crystals missed measurements by more, nearly always falling short, and sometimes had the wrong sign.", "Doping only moves the Fermi level in the static crystal's bands, which is crude at 10²¹ per cm³. Phonon drag and polarons are left out, and whether the crystal can be so doped or so heated isn't calculated.", "The remaining notes are on the crystal's structure and ground state.", "A real form can lie above another if it is made at high pressure or temperature. DFT can also misrank two forms, as r²SCAN puts rutile above anatase, and hcp Co above bcc.", "In a wide-gap oxide of Ti, V, Nb, Ta, Mo or W, the gap in r²SCAN is typically 0 to 15% below the measured edge of absorption, by our tests."], "caution": "Some of these results are doubtful; see the notes after them.", "values": {"net_doping_per_cm3": [1e+18, 1e+19, 1e+20, 1e+21], "seebeck_coefficient_microvolt_per_K": {"300 K": [-730, -531, -335, -148], "600 K": [-786, -588, -390, -190], "900 K": [-803, -605, -406, -204]}, "seebeck_coefficient_with_scattering_by_density_of_states_microvolt_per_K": {"300 K": [-663, -465, -272, -116], "600 K": [-770, -572, -375, -188], "900 K": [-809, -610, -412, -216]}, "seebeck_coefficient_by_axis_microvolt_per_K": {"best conducting": {"300 K": [-726, -528, -332, -146], "600 K": [-785, -586, -388, -189], "900 K": [-802, -604, -405, -203]}, "second": {"300 K": [-754, -556, -358, -164], "600 K": [-799, -600, -402, -200], "900 K": [-811, -612, -413, -210]}, "third": {"300 K": [null, null, null, -89], "600 K": [-736, -538, -339, -139], "900 K": [-765, -566, -368, -167]}}, "conductivity_over_relaxation_time_1e18_per_ohm_m_s": {"300 K": [0.0076, 0.076, 0.74, 6.5], "600 K": [0.0054, 0.054, 0.54, 5.0], "900 K": [0.0043, 0.043, 0.43, 4.0]}, "conductivity_over_relaxation_time_by_axis_1e18_per_ohm_m_s": {"best conducting": {"300 K": [0.015, 0.15, 1.5, 13], "600 K": [0.011, 0.11, 1.1, 9.8], "900 K": [0.0084, 0.084, 0.84, 7.8]}, "second": {"300 K": [0.0057, 0.057, 0.57, 5.5], "600 K": [0.0047, 0.047, 0.47, 4.5], "900 K": [0.0039, 0.039, 0.39, 3.7]}, "third": {"300 K": [null, null, null, 1.1], "600 K": [0.00081, 0.0081, 0.079, 0.63], "900 K": [0.00052, 0.0052, 0.051, 0.43]}}, "fermi_level_above_the_conduction_band_bottom_eV": {"300 K": [-0.16, -0.1, -0.04, 0.04], "600 K": [-0.37, -0.25, -0.13, 0.0], "900 K": [-0.6, -0.42, -0.24, -0.05]}, "conductivity_mass_in_electron_masses": {"300 K": [3.7, 3.7, 3.8, 4.4], "600 K": [5.2, 5.2, 5.2, 5.7], "900 K": [6.6, 6.6, 6.6, 7.1]}, "seebeck_mass_in_electron_masses": {"300 K": [6.2, 6.2, 6.2, 6.0], "600 K": [4.8, 4.8, 4.8, 4.4], "900 K": [3.7, 3.7, 3.6, 3.3]}, "highest_power_factor_over_relaxation_time_1e10_W_per_m_K2_s": {"300 K": 15, "600 K": 18, "900 K": 17}, "doping_at_that_power_factor_per_cm3": {"300 K": 7e+20, "600 K": 1e+21, "900 K": 1e+21}, "seebeck_coefficient_at_that_power_factor_microvolt_per_K": {"300 K": -175, "600 K": -190, "900 K": -204}, "gap_of_these_bands_eV": 3.6}, "structure": {"cell": {"a": 5.518, "b": 7.471, "c": 8.914, "beta": 90.38}, "sites": [["Ba", "2a", 0.2339, 0, 0.4372], ["W", "2a", 0.2797, 0.5201, 0.2638], ["W", "2a", 0.2777, 0.6985, 0.8243], ["Te", "2a", 0.1231, 0.2588, 0.9134], ["O", "2a", 0.0117, 0.144, 0.7037], ["O", "2a", 0.0399, 0.4813, 0.8289], ["O", "2a", 0.0494, 0.3413, 0.1254], ["O", "2a", 0.2074, 0.6779, 0.0564], ["O", "2a", 0.2123, 0.7195, 0.6314], ["O", "2a", 0.2692, 0.3719, 0.416], ["O", "2a", 0.4668, 0.9047, 0.8562], ["O", "2a", 0.4826, 0.0463, 0.1712], ["O", "2a", 0.478, 0.6844, 0.3334]], "relaxed_in": "r²SCAN", "starting_structure": "a measured one from the Crystallography Open Database"}, "ground_state": {"method": "r²SCAN", "program": "dft", "energy_above_hull_meV_per_atom": 8, "magnetic_order": "none"}, "notes_on_the_results": {"notes": ["The bands have a gap of 3.60 eV, against a gap of 3.68 eV without spin–orbit coupling.", "Within 0.3 eV of their bottom, the conduction bands have minima at the zone-boundary point k = (0.5, 0.5, −0.5) (one valley, shared by 2 bands), at Γ (one valley, 0.03 eV higher), at a point near k = (0.04, 0, −0.25) (2 valleys, in one spin–orbit branch, 0.09 eV higher) and at the zone-boundary point k = (0, 0, 0.5) (one valley, in one spin–orbit branch, 0.12 eV higher). Here k is in the reciprocal axes of the conventional cell. Valleys with a barrier of under 15 meV between them count as one. Where the coupling parts the spins, a valley that is named for a point may lie beside it. Where two bands cross, the interpolation can make the crossing look like a valley.", "The sums count the calculated bands' states within 1.2 eV of the band edges, with BoltzTraP2's limit on the Fermi function's argument (fd._FD_XMAX) set to 60. For the second set, our script finds the mean squared velocity at each energy in bins of 0.005 meV, on up to eight randomly shifted k-meshes.", "BoltzTraP2 interpolated the bands from 990 k-points that symmetry leaves distinct, and misses further points near the edges by about 1 meV. The crystal's lattice planes lie up to 8.9 Å apart, so each k-point near a band edge was put on a line of 16 across the zone, at right angles to those planes. As a check, the sums were repeated with lines of half as many, and with a Fourier series that is smoother from one line to the next, each time with other random shifts. That changes the given tables of Seebeck coefficients and conductivities by 5% or less, with a coefficient's size taken as at least 86 μV/K and at most 500. Any that it changes by over 5%, or doesn't give, is null, as is an axis's coefficient wherever its conductivity is. So is any mass or power factor that rests on one, or itself changes by over 10%, or whose best doping isn't settled.", "The highest power factor is sought among the dopings of 10¹⁷ to 10²¹ per cm³ that give the coefficient the carriers' own sign, and leave the Fermi level within 0.5 eV of the gap. At 600 and 900 K it is still rising at one of those limits.", "The remaining notes are on the crystal's structure and ground state.", "The crystal lies 8 meV per atom above another structure of this formula, in space group Pnma."]}, "run_times": {"this_property": ["r²SCAN+SOC single point with band energies, 3 runs (26 atoms, 24 k-points): from 48 s (bands at 38 k-points) to 2.3 min (bands at 147 k-points) on 16 vCPUs (AMD EPYC), summing to 4.2 min.", "r²SCAN+SOC single point with band energies, 5 runs (26 atoms, 24 k-points): from 4.5 min (bands at 160 k-points) to 8.9 min (bands at 161 k-points) on 16 vCPUs (Intel Xeon), summing to 32 min.", "BoltzTraP2, band interpolation and Boltzmann transport, 3 runs (26 atoms, 52 bands): from 47 s (501 irreducible k-points) to 64 s (990 irreducible k-points) on 4 vCPUs (AMD EPYC), summing to 2.8 min.", "BoltzTraP2, band interpolation and search for valleys (26 atoms, 52 bands, 192 irreducible k-points): 4 s on 4 vCPUs (AMD EPYC).", "Together these used 9.9 vCPU-hours."]}}